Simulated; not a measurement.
{"formula": "SrGa2AlGe", "space_group": "Imm2", "property": "electric field gradients and quadrupole couplings", "method": {"name": "r²SCAN", "program": "dft", "known_error": "In our tests on 74 crystals, 83 quadrupole couplings of various elements lay typically 10% from the measured ones, and within 25% four times in five, though small ones can be far off."}, "notes": ["The gradients are for atoms at rest. Vzz is the tensor's principal value of largest size. A coupling is the size of eQVzz/h, for the isotope's tabulated quadrupole moment Q (Stone, IAEA, INDC(NDS)-0833, 2021). A site's number counts its element's sites in the structure's order."], "caution": "Some of these results are doubtful; see the notes after them.", "structure": {"cell": {"a": 4.412, "b": 4.624, "c": 10.516}, "sites": [["Sr", "2a", 0, 0, 0], ["Ga", "2a", 0, 0, 0.3719], ["Ga", "2b", 0, 0.5, 0.7451], ["Al", "2b", 0, 0.5, 0.2501], ["Ge", "2a", 0, 0, 0.6164]], "relaxed_in": "r²SCAN", "starting_structure": "a calculated one from the Alexandria database"}, "values": {"sites": {"Sr": {"Vzz_1e21_V_per_m2": -1.0, "asymmetry": 0.6, "isotope": "87Sr", "quadrupole_coupling_size_MHz": 7.38, "highest_NQR_line_MHz": 1.19}, "Ga1": {"Vzz_1e21_V_per_m2": 3.08, "asymmetry": 0.94, "isotope": "69Ga", "quadrupole_coupling_size_MHz": 12.7, "highest_NQR_line_MHz": 7.24}, "Ga2": {"Vzz_1e21_V_per_m2": 5.34, "asymmetry": 0.73, "isotope": "69Ga", "quadrupole_coupling_size_MHz": 22.1, "highest_NQR_line_MHz": 12.0}, "Al": {"Vzz_1e21_V_per_m2": -1.34, "asymmetry": 0.3, "Vzz_axis": "along c", "isotope": "27Al", "quadrupole_coupling_size_MHz": 4.74, "highest_NQR_line_MHz": 1.4}, "Ge": {"Vzz_1e21_V_per_m2": -4.55, "asymmetry": 0.45, "isotope": "73Ge", "quadrupole_coupling_size_MHz": 21.6, "highest_NQR_line_MHz": 3.54}}}, "ground_state": {"method": "r²SCAN", "program": "dft", "energy_above_hull_meV_per_atom": 106, "magnetic_order": "none"}, "notes_on_the_results": {"notes": ["By Löwdin's projections, Al's p orbital along the axis of Vzz holds 0.71 electrons, and the two across it 0.59 each on average. These counts move charge from anions to cations, so they compare only between sites with like neighbours, and to about 0.03 electron. In our tests an imbalance of under 0.2 electron followed the gradient poorly.", "At Sr, Ga1, Ga2 and Ge, a coarser mesh of k-points may change the gradient by up to a quarter, or by 0.04 × 10²¹ V/m² where it is small.", "Where the asymmetry is near 1, Vzz's sign and axis say little."]}, "run_times": {"this_property": ["r²SCAN single point with electric field gradients (5 atoms, 3,840 k-points): 28 s on 16 vCPUs (Intel Xeon).", "r²SCAN single point with electric field gradients (5 atoms, 2,000 k-points): 58 s on 4 vCPUs (Intel Xeon).", "r²SCAN single point (5 atoms, 864 k-points): 22 s on 4 vCPUs (AMD EPYC).", "Together these used 13 vCPU-minutes."]}}